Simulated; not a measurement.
{"formula": "C14H14BrNO5", "space_group": "P2_1", "property": "point defect", "of": {"defect": "Br vacancy"}, "method": {"name": "DD-RSH-CAM supercell at one k-point, with the atoms held where r²SCAN+rVV10 left them after a search in PBEsol, and corrected for its size", "program": "VASP 6.6.1, with our DFT code for the band gap and the permittivities, and pydefect 0.10.1 for the correction", "known_error": "Seven anion vacancies' levels were 0.2 eV from measured ones on average."}, "notes": ["Charges from +3 to −1 were calculated, in a supercell of 140 atoms whose images lie 11.1 Å apart. There, at one mean-value k-point, away from Γ, VASP relaxed nine defect structures with PBEsol, and then, with r²SCAN+rVV10, the best at each charge that the defect held. A relaxation stops, often at its first step in the second functional, once it is predicted to gain under 4 meV more in the first or 8 meV in the second, and that gain is counted. One that runs out of steps may have up to 50 meV left. The size correction (after Kumagai and Oba) uses a static permittivity of 2.8 to 3.6 by axis."], "caution": "Some of these results are doubtful; see the notes after them.", "values": {"host_band_gap_eV": 4.96, "stable_charges": [0, -1], "transition_levels": [{"charges": "0/-1", "above_valence_band_eV": 4.91, "below_conduction_band_eV": 0.05}]}, "structure": {"cell": {"a": 9.898, "b": 6.979, "c": 11.004, "beta": 116.38}, "sites": [["C", "2a", 0.0278, 0.0076, 0.2161], ["C", "2a", 0.0193, 0.5814, 0.5938], ["C", "2a", 0.0477, 0.5, 0.0549], ["C", "2a", 0.1031, 0.9866, 0.0381], ["C", "2a", 0.1238, 0.5135, 0.8762], ["C", "2a", 0.1411, 0.9925, 0.1754], ["C", "2a", 0.1611, 0.513, 0.0141], ["C", "2a", 0.1722, 0.6537, 0.6938], ["C", "2a", 0.2383, 0.5276, 0.8217], ["C", "2a", 0.2776, 0.3315, 0.7823], ["C", "2a", 0.2804, 0.6722, 0.6302], ["C", "2a", 0.326, 0.4769, 0.5997], ["C", "2a", 0.3957, 0.3448, 0.7239], ["C", "2a", 0.4278, 0.1506, 0.6805], ["H", "2a", 0.1506, 0.7959, 0.7241], ["H", "2a", 0.1904, 0.9706, 0.0053], ["H", "2a", 0.1776, 0.2586, 0.7071], ["H", "2a", 0.2286, 0.7579, 0.5379], ["H", "2a", 0.2581, 0.9839, 0.2498], ["H", "2a", 0.2276, 0.4038, 0.5221], ["H", "2a", 0.278, 0.5251, 0.0879], ["H", "2a", 0.3403, 0.596, 0.8974], ["H", "2a", 0.3243, 0.0851, 0.6056], ["H", "2a", 0.3797, 0.7506, 0.7015], ["H", "2a", 0.4086, 0.4915, 0.5594], ["H", "2a", 0.4733, 0.0349, 0.1388], ["H", "2a", 0.48, 0.054, 0.7668], ["H", "2a", 0.5063, 0.1707, 0.6364], ["O", "2a", 0.0289, 0.0838, 0.5281], ["O", "2a", 0.0733, 0.0118, 0.3549], ["O", "2a", 0.3116, 0.0267, 0.8759], ["O", "2a", 0.4143, 0.2624, 0.0141], ["O", "2a", 0.4641, 0.913, 0.177], ["N", "2a", 0.3374, 0.1973, 0.8999], ["Br", "2a", 0.0993, 0.5059, 0.2432]], "relaxed_in": "r²SCAN+rVV10", "starting_structure": "a measured one from the Crystallography Open Database"}, "ground_state": {"method": "r²SCAN+rVV10", "program": "our DFT code", "energy_above_hull_meV_per_atom": 320, "magnetic_order": "none"}, "notes_on_the_results": {"notes": ["VASP then ran DD-RSH-CAM on three of the defect's structures and on the perfect cell, with the atoms held. Those are the states that were stable in r²SCAN or might become so, and the hybrid hasn't tested any other charge. The valence-band top is the perfect cell's highest level, moved by r²SCAN's step from its k-point to the true top, and the gap of 5.0 eV is DD-RSH-CAM's by our DFT code. DD-RSH-CAM's share of exact exchange falls from 100% at short range to 37% at long range, which is the inverse of the crystal's electronic permittivity, and is half way between at 0.4 Å.", "As the Fermi level rises through the gap, the defect's charge goes from 0 to −1. (0/−1) lies 4.91 eV above the valence-band top and 0.05 eV below the conduction-band bottom. No positive state was found to be stable in the gap (though the crossing (+1/0) lies only 0.17 eV inside the valence band).", "Counting from the valence-band top, the study from r²SCAN+rVV10's energies, in HSE06's gap of 2.9 eV, has no level in the gap.", "At a charge of 0, with one unpaired electron and 66% of the atoms' spin on one C, its nearest C (at first 1.90 Å away) moves about 0.05 Å inwards. At a charge of −1, its nearest C (at first 1.90 Å away) moves about 0.2 Å inwards.", "At a charge of +1, DD-RSH-CAM leaves a force of 1.6 eV/Å, net of any in the perfect cell, on an atom of a localised state that misses being stable by 0.17 eV, so that state might gain up to some tenths of an eV by relaxing.", "The level (0/−1) lies so near the conduction-band bottom that the charge −1 may not be stable. In the study in r²SCAN, the last electron at a charge of −1 is bound hardly more deeply, if at all, than one that traps itself in the perfect crystal, which gains 0.59 eV with its self-interaction avoided. So it may belong or pass to the host, and that charge may not be stable. In our tests on nine oxides of Zn, Cd or main-group metals, DD-RSH-CAM's gap was always wider than the measured one, by 0.7 eV on average. So this gap may be too wide, and levels may lie nearer one edge or both than is given.", "The remaining notes are on the crystal's structure and ground state.", "In our tests on crystals of molecules, so narrow a gap in r²SCAN+rVV10 was typically 25 to 40% narrower than HSE06's, which may itself be too narrow."]}, "run_times": {"this_property": ["Our DFT code, r²SCAN DFPT permittivity and Born charges with their ground state (70 atoms, 24 k-points, further k-points of its own for the field's response): 63 s on 16 vCPUs (Intel Xeon).", "Our DFT code, RPA@r²SCAN dielectric matrix at one q-point with its ground state (70 atoms, 2 k-points, 2,840 empty bands, 100 eV screening cutoff): 4.9 min on 16 vCPUs (Intel Xeon).", "Our DFT code, DD-RSH-CAM single point (70 atoms, 18 k-points): 4.1 min on 32 vCPUs (AMD EPYC).", "Our DFT code, DD-RSH-CAM's screened stand-in single point with band energies (70 atoms, 18 k-points, bands at 2 k-points): 3.7 min on 32 vCPUs (AMD EPYC).", "Our DFT code, r²SCAN single point, 2 runs (70 atoms): 9 s (18 k-points) and 46 s (60 k-points) on 16 vCPUs.", "Our DFT code, r²SCAN single point with band energies, 3 runs (70 atoms): from 22 s (45 k-points, bands at 4 k-points) to 40 s (18 k-points, bands at 23 k-points) on 16 vCPUs, summing to 92 s.", "Our DFT code, HSE06 single point with band energies (70 atoms, 18 k-points, bands at 2 k-points): 4.7 min on 32 vCPUs (Intel Xeon).", "Our DFT code, r²SCAN DFPT Γ-point phonons, permittivity and Born charges with their ground state (70 atoms, 24 k-points, further k-points of its own for the field's response): 4.3 min on 16 vCPUs (AMD EPYC).", "pydefect, finite-size charge corrections, 10 runs: 2 to 3 s each on 4 vCPUs, summing to 24 s.", "Its runs, timed or not, include those on the perfect crystal, and the semilocal search for the defect's structures."]}}